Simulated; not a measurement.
{"formula": "C13H12ClNO3S", "space_group": "P-1", "property": "spin–orbit splittings at the band edges", "method": {"name": "r²SCAN with spin–orbit coupling", "program": "dft", "known_error": "In our tests on 11 semiconductors with no atom heavier than tellurium, r²SCAN's split-off energies were typically 5% under the measured ones (in Carrier and Wei, arXiv:cond-mat/0403409), while its gaps are usually too narrow, and its spin splittings have had only one test against measurement (Sakano et al., arXiv:1205.3005)."}, "notes": ["The bands, and so the gap, were made self-consistent with spin–orbit coupling, with no atom moved.", "The crystal has an inversion, which with time reversal keeps every level twofold, so no band's spins are split.", "Coordinates of k are in the reciprocal axes of the conventional cell.", "The remaining notes are on the crystal's structure and ground state.", "In a crystal of molecules, the gap in r²SCAN+rVV10 was typically 35 to 45% narrower than by G₀W₀ in our tests."], "structure": {"cell": {"a": 7.975, "b": 8.678, "c": 10.484, "alpha": 77, "beta": 75.77, "gamma": 66.89}, "sites": [["C", "2i", 0.0148, 0.1219, 0.3349], ["C", "2i", 0.0807, 0.2757, 0.5151], ["C", "2i", 0.0997, 0.6833, 0.5022], ["C", "2i", 0.1303, 0.7627, 0.5913], ["C", "2i", 0.1946, 0.0837, 0.3524], ["C", "2i", 0.1923, 0.4848, 0.1203], ["C", "2i", 0.227, 0.1592, 0.4431], ["C", "2i", 0.2172, 0.3665, 0.0403], ["C", "2i", 0.241, 0.6247, 0.0626], ["C", "2i", 0.2871, 0.39, 0.9051], ["C", "2i", 0.2788, 0.1313, 0.872], ["C", "2i", 0.3161, 0.6487, 0.9288], ["C", "2i", 0.3383, 0.532, 0.8489], ["H", "2i", 0.0151, 0.9393, 0.7315], ["H", "2i", 0.1081, 0.3326, 0.5861], ["H", "2i", 0.137, 0.466, 0.2255], ["H", "2i", 0.1353, 0.1568, 0.9224], ["H", "2i", 0.2153, 0.5943, 0.4459], ["H", "2i", 0.1776, 0.2578, 0.0846], ["H", "2i", 0.3096, -0.0084, 0.298], ["H", "2i", 0.3665, 0.1261, 0.4586], ["H", "2i", 0.3057, 0.0666, 0.7876], ["H", "2i", 0.3614, 0.7544, 0.8874], ["H", "2i", 0.3719, 0.0528, 0.942], ["H", "2i", 0.448, 0.4413, 0.6694], ["O", "2i", 0.3125, 0.2847, 0.8187], ["O", "2i", 0.3548, 0.8547, 0.6703], ["O", "2i", 0.4803, 0.6837, 0.4846], ["N", "2i", 0.422, 0.544, 0.7135], ["S", "2i", 0.3582, 0.7209, 0.6092], ["Cl", "2i", 0.2152, 0.7742, 0.1596]], "relaxed_in": "r²SCAN+rVV10", "starting_structure": "a measured one from the Crystallography Open Database"}, "values": {"r²SCAN_gap_without_the_coupling_eV": 3.37, "r²SCAN_gap_with_the_coupling_eV": 3.37, "valence_top_at": "zone-boundary point k = (0, 0.5, 0)", "conduction_bottom_at": "near k = (0.25, 0, −0.08)", "valence_spin_splitting_meV": 0, "valence_spin_splitting_coefficient_α_eV_Å": 0, "conduction_spin_splitting_meV": 0, "conduction_spin_splitting_coefficient_α_eV_Å": 0}, "ground_state": {"method": "r²SCAN+rVV10", "program": "dft", "energy_above_hull_meV_per_atom": 279, "magnetic_order": "none"}, "notes_on_the_results": {"notes": ["Without the coupling, neither edge is a threefold level that lies clear of the other bands, so no split-off energy is given.", "The remaining notes are on the crystal's structure and ground state.", "Its volume ends 6% smaller than in the measured structure from which it began. The calculation leaves out thermal and zero-point expansion."]}, "run_times": {"this_property": ["r²SCAN single point, 2 runs (62 atoms): 8 s (18 k-points) and 22 s (60 k-points) on 16 vCPUs (AMD EPYC).", "r²SCAN single point with band energies, 3 runs (62 atoms, 18 k-points): from 13 s (bands at 15 k-points) to 35 s (bands at 87 k-points) on 16 vCPUs, summing to 71 s.", "r²SCAN+SOC single point with band energies (62 atoms, 18 k-points, with a search for the band edges over many further k-points): 39 s on 16 vCPUs (AMD EPYC).", "Together these used 37 vCPU-minutes."]}}